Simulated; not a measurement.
{"formula": "YIrGe2", "space_group": "Immm", "property": "Seebeck coefficient against doping and temperature", "of": {"carriers": "electrons"}, "method": {"name": "Boltzmann equation at a constant relaxation time, on r²SCAN's bands with spin–orbit coupling", "program": "The DFT code and BoltzTraP2 26.3.1", "known_error": "In our tests on six undoped semimetals at 300 K, it had the wrong sign in four, and missed the measured coefficients by 9 to 177 μV/K. In later tests with the DFT code on ScAs and WSi₂, whose bands overlap by over 1 eV, it had the right signs, and missed their small coefficients by up to 7 μV/K. Our only test on a doped crystal whose bands overlap by over 0.1 eV in r²SCAN was Cu₃SbSe₄, which is really a semiconductor, and there it missed measured coefficients by up to 340 μV/K. Our checks add no k-points between the lines that a note describes, so a value can occasionally be off by several times what they show, above all where many bands cross near an edge, as in a supercell."}, "notes": ["Each mass is that of one parabolic band with as many electrons and the same conductivity or Seebeck coefficient. Those are of the electrons alone, and count the undoped crystal's own among them.", "The values without an axis are for grains of all orientations side by side.", "While one sign of carrier conducts, the coefficient depends on how the relaxation time changes with energy, and not on its length. The second set of values has scattering in proportion to the density of states, which in doped crystals missed measurements by more, nearly always falling short, and sometimes had the wrong sign. Among undoped semimetals it had the measured sign in CoSi, NbP, NbAs, TaAs and ScAs, but on r²SCAN's bands not in Fe₂VAl.", "Doping only moves the Fermi level in the static crystal's bands, which is crude at 10²¹ per cm³. Phonon drag and polarons are left out, and whether the crystal can be so doped or so heated isn't calculated."], "caution": "Some of these results are doubtful; see the notes after them.", "values": {"net_doping_per_cm3": [1e+18, 1e+19, 1e+20, 1e+21], "seebeck_coefficient_microvolt_per_K": {"300 K": [-5, -5, -4, -3], "600 K": [-9, -9, -9, -7], "900 K": [-11, -11, -11, -10]}, "seebeck_coefficient_with_scattering_by_density_of_states_microvolt_per_K": {"300 K": [-9, -9, -8, 0], "600 K": [-15, -15, -14, -8], "900 K": [-16, -16, -16, -13]}, "seebeck_coefficient_by_axis_microvolt_per_K": {"a": {"300 K": [-1, -1, -1, 1], "600 K": [-2, -2, -2, 0], "900 K": [-1, -1, -1, 0]}, "b": {"300 K": [-11, -11, -11, -20], "600 K": [-34, -34, -34, -35], "900 K": [-41, -41, -41, -41]}, "c": {"300 K": [-13, -13, -12, -1], "600 K": [-16, -16, -15, -9], "900 K": [-19, -19, -18, -15]}}, "conductivity_over_relaxation_time_1e18_per_ohm_m_s": {"300 K": [190, 190, 190, 190], "600 K": [180, 180, 190, 190], "900 K": [180, 180, 180, 190]}, "conductivity_over_relaxation_time_by_axis_1e18_per_ohm_m_s": {"a": {"300 K": [380, 380, 380, 380], "600 K": [370, 370, 370, 370], "900 K": [370, 370, 370, 370]}, "b": {"300 K": [81, 82, 82, 91], "600 K": [83, 83, 84, 96], "900 K": [86, 86, 87, 98]}, "c": {"300 K": [100, 100, 100, 110], "600 K": [98, 98, 99, 100], "900 K": [96, 97, 97, 100]}}, "undoped_seebeck_coefficient_microvolt_per_K": {"300 K": -5, "600 K": -9, "900 K": -11}, "undoped_seebeck_coefficient_with_scattering_by_density_of_states_microvolt_per_K": {"300 K": -9, "600 K": -15, "900 K": -16}, "undoped_seebeck_coefficient_by_axis_microvolt_per_K": {"a": {"300 K": -1, "600 K": -2, "900 K": -1}, "b": {"300 K": -11, "600 K": -34, "900 K": -41}, "c": {"300 K": -13, "600 K": -16, "900 K": -19}}, "undoped_conductivity_over_relaxation_time_1e18_per_ohm_m_s": {"300 K": 190, "600 K": 180, "900 K": 180}, "undoped_conductivity_over_relaxation_time_by_axis_1e18_per_ohm_m_s": {"a": {"300 K": 380, "600 K": 370, "900 K": 370}, "b": {"300 K": 81, "600 K": 83, "900 K": 86}, "c": {"300 K": 100, "600 K": 98, "900 K": 96}}, "undoped_carriers_of_each_sign_per_cm3": {"300 K": 4.3e+21, "600 K": 4.2e+21, "900 K": 4.3e+21}, "fermi_level_above_the_conduction_band_bottom_eV": {"300 K": [0.86, 0.86, 0.87, 0.93], "600 K": [0.87, 0.87, 0.87, 0.93], "900 K": [0.87, 0.87, 0.87, 0.93]}, "conductivity_mass_in_electron_masses": {"300 K": [1.8, 1.8, 1.8, 1.7], "600 K": [1.7, 1.7, 1.7, 1.7], "900 K": [1.7, 1.7, 1.7, 1.7]}, "seebeck_mass_in_electron_masses": {"300 K": [1.2, 1.2, 1.2, 1.5], "600 K": [1.3, 1.3, 1.3, 1.4], "900 K": [1.2, 1.2, 1.3, 1.3]}, "highest_power_factor_over_relaxation_time_1e10_W_per_m_K2_s": {"300 K": 0.39, "600 K": 1.5, "900 K": null}, "doping_at_that_power_factor_per_cm3": {"300 K": 1e+17, "600 K": 1e+17, "900 K": null}, "seebeck_coefficient_at_that_power_factor_microvolt_per_K": {"300 K": -5, "600 K": -9, "900 K": null}, "overlap_of_these_bands_eV": 2.01}, "structure": {"cell": {"a": 4.267, "b": 8.836, "c": 16.075}, "sites": [["Y", "4g", 0, 0.2396, 0], ["Y", "4i", 0, 0, 0.2058], ["Ir", "8l", 0, 0.2485, 0.3546], ["Ge", "4i", 0, 0, 0.4224], ["Ge", "4j", 0.5, 0, 0.0767], ["Ge", "8l", 0, 0.346, 0.201]], "relaxed_in": "r²SCAN", "starting_structure": "a calculated one from the Materials Project"}, "ground_state": {"method": "r²SCAN", "program": "dft", "energy_above_hull_meV_per_atom": 0, "magnetic_order": "none"}, "notes_on_the_results": {"notes": ["The undoped crystal's own electrons and holes change the coefficient by 10 μV/K or more up to 10²¹ per cm³ at 300 K, up to 10²¹ at 600 K and up to 10²¹ at 900 K, and the second set's often at heavier doping and lower temperature too. Those values hang on the overlap, and on giving electrons and holes the same relaxation time. HSE06 gives these bands no gap.", "The bands have an overlap of 2.01 eV, against an overlap of 2.00 eV without spin–orbit coupling. A narrow gap or an overlap can change much with the method, and these results with it.", "Within 0.3 eV of their bottom, the conduction bands have minima at a point near k = (0.47, 0, 0.01) (2 valleys). Here k is in the reciprocal axes of the conventional cell. Valleys with a barrier of under 15 meV between them count as one. Where two bands cross, the interpolation can make the crossing look like a valley.", "The sums count the calculated bands' states within 1.2 eV of the band edges, with BoltzTraP2's limit on the Fermi function's argument (fd._FD_XMAX) set to 60. For the second set, our script finds the mean squared velocity at each energy in bins of 0.005 meV, on up to eight randomly shifted k-meshes.", "BoltzTraP2 interpolated the bands from 1,918 k-points that symmetry leaves distinct, and misses further points in and around the overlap by about 1 meV. The crystal's lattice planes lie up to 8.0 Å apart, so each k-point near a band edge was put on a line of 12 across the zone, at right angles to those planes. As a check, the sums were repeated with lines of half as many, and with a Fourier series that is smoother from one line to the next, and on a coarser mesh of the interpolated bands, each time with other random shifts. That changes the given tables of Seebeck coefficients and conductivities by 5% or less, with a coefficient's size taken as at least 86 μV/K and at most 500. Any that it changes by over 5%, or doesn't give, is null, as is an axis's coefficient wherever its conductivity is. So is any mass or power factor that rests on one, or itself changes by over 10%, or whose best doping isn't settled.", "If the real crystal has a gap, even HSE06 may leave it too narrow or closed, since the structure was relaxed without one, which can move the bonds that set it.", "The undoped values hang on the overlap, and the coefficient above all on the assumption that electrons and holes have the same relaxation time.", "The highest power factor is sought among the dopings of 10¹⁷ to 10²¹ per cm³ that give the coefficient the carriers' own sign, and leave the Fermi level within 0.5 eV of the overlap. At 300 and 600 K it is still rising at one of those limits. At 300 and 600 K its coefficient is under 100 μV/K in size, so the carriers' own conduction of heat would leave a poor thermoelectric."]}, "run_times": {"this_property": ["r²SCAN+SOC single point with band energies, 7 runs (16 atoms, 192 k-points): from 47 s (bands at 30 k-points) to 2.0 min (bands at 131 k-points) on 16 vCPUs (AMD EPYC), summing to 10 min.", "r²SCAN+SOC single point with band energies, 7 runs (16 atoms, 192 k-points): from 1.7 min to 6.7 min (both of those: bands at 172 k-points) on 16 vCPUs (Intel Xeon), summing to 24 min.", "BoltzTraP2, band interpolation and Boltzmann transport, 4 runs (16 atoms, 20 bands): from 35 s to 1.9 min (both of those: 1,918 irreducible k-points) on 4 vCPUs (AMD EPYC), summing to 4.9 min.", "BoltzTraP2, band interpolation and search for valleys (16 atoms, 20 bands, 718 irreducible k-points): 13 s on 4 vCPUs (AMD EPYC).", "Together these used 9.5 vCPU-hours."]}}